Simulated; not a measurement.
{"formula": "Ag3CuS2", "space_group": "R-3m", "property": "electric field gradients and quadrupole couplings", "method": {"name": "r²SCAN+rVV10", "program": "dft", "known_error": "In our tests on 74 crystals, 83 quadrupole couplings of various elements lay typically 10% from the measured ones, and within 25% four times in five, though small ones can be far off."}, "notes": ["The gradients are for atoms at rest. Vzz is the tensor's principal value of largest size. A coupling is the size of eQVzz/h, for the isotope's tabulated quadrupole moment Q (Stone, IAEA, INDC(NDS)-0833, 2021).", "The remaining notes are on the crystal's structure and ground state.", "r²SCAN+rVV10 puts Cu's and Ag's filled d levels too high, so such a compound's gap is typically 0.6 to 1.1 eV too narrow, and can close."], "caution": "The crystal's structure or ground state is in some doubt; see the notes after the results.", "values": {"sites": {"Ag": {"Vzz_1e21_V_per_m2": -22.0, "asymmetry": 0.06}, "Cu": {"Vzz_1e21_V_per_m2": -11.3, "asymmetry": 0.0, "Vzz_axis": "along c (towards a neighbouring S)", "isotope": "63Cu", "quadrupole_coupling_size_MHz": 59.9, "highest_NQR_line_MHz": 30.0}, "S": {"Vzz_1e21_V_per_m2": -3.4, "asymmetry": 0.0, "isotope": "33S", "quadrupole_coupling_size_MHz": 5.71, "highest_NQR_line_MHz": 2.86}}}, "structure": {"cell": {"a": 7.839, "c": 8.024}, "sites": [["Ag", "9d", 0.5, 0, 0.5], ["Cu", "3b", 0, 0, 0.5], ["S", "6c", 0, 0, 0.2387]], "relaxed_in": "r²SCAN+rVV10", "starting_structure": "a calculated one from the Alexandria database"}, "ground_state": {"method": "r²SCAN+rVV10", "program": "dft", "energy_above_hull_meV_per_atom": 114, "magnetic_order": "none"}, "notes_on_the_results": {"notes": ["By Löwdin's projections, Cu's d orbitals hold 9.76 electrons, and dxy + dx²−y² − (dxz + dyz)/2 − dz² is +0.19, with z along the axis of Vzz. These counts move charge from anions to cations, so they compare only between sites with like neighbours, and to about 0.03 electron. A positive imbalance makes Vzz more positive, but uneven p orbitals, which aren't counted, often outweigh it.", "The remaining notes are on the crystal's structure and ground state.", "Another structure of this formula, one from the Materials Project in space group I4_1/a, lies 95 meV per atom below the crystal."]}, "run_times": {"this_property": ["r²SCAN+rVV10 single point with electric field gradients (6 atoms, 7×7×7 k-mesh): 10 s on 4 vCPUs (Intel Xeon).", "r²SCAN+rVV10 single point (6 atoms, 7×7×7 k-mesh): 25 s on 4 vCPUs (Intel Xeon).", "Together these used 2.3 vCPU-minutes."]}}